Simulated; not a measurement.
{"formula": "Pb2NiCl6", "space_group": "P2_1/c", "property": "magnetic ground state among collinear orders", "method": {"name": "r²SCAN+U+rVV10 (U = 2.4 eV on Ni)", "program": "dft", "known_error": "On oxides and halides with a U in our tests, it told rightly whether a magnet has a net moment or is an antiferromagnet in 158 of 184, missed measured ordered moments by 0.3 μB on average, and gave an order to 10 of 11 that really have none. Its competing phases and elements may have used any of our builds. Put on one zero, their energies agreed within 0.13 meV per atom in nine of ten, but about one magnetic run in fifty ended in another state."}, "notes": ["The moments are spins alone, and a site's is that within a sphere whose radius is about 0.4 of its atom's shortest bond.", "A label such as Cl1 counts that element's sites, in the structure's order.", "The values with spin–orbit coupling rest on a further run, with no atom moved and the spins started along c. All the others leave it out.", "In our tests on five chlorides and bromides, the gap in r²SCAN with a U was up to 1.5 eV too narrow.", "With spin–orbit coupling a gap in r²SCAN+U+rVV10 is usually too narrow, so it needn't be nearer the real one than the gap without."], "caution": "Some of these results are doubtful; see the notes after them.", "values": {"magnetic_order": "antiferromagnetic", "kind_of_order_is_decided_in_this_method": false, "net_moment_μB_per_formula_unit": 0.0, "site_moments_μB": {"Ni": [1.67, -1.67], "Cl1": [0.04, -0.04], "Cl2": [0.04, -0.04], "Cl3": [0.04, -0.04]}, "with_spin_orbit": {"sizes_of_spin_moments_μB": {"Ni": 1.67}}, "without_it_on_the_same_k_points": {"sizes_of_spin_moments_μB": {"Ni": 1.67}}, "list_of_orders": [{"order": "the ground state's order (spins opposed in none of the Ni–Ni pairs at 6.42 Å, all at 6.65 Å and none at 7.38 Å)", "energy_meV_per_magnetic_atom": -0.5}, {"order": "spins opposed in all of the Ni–Ni pairs at 6.42 Å, all at 6.65 Å and none at 7.38 Å", "energy_meV_per_magnetic_atom": -0.4}, {"order": "spins opposed in all of the Ni–Ni pairs at 6.42 Å, half at 6.65 Å and none at 7.38 Å", "energy_meV_per_magnetic_atom": -0.2}, {"order": "spins opposed in none of the Ni–Ni pairs at 6.42 Å, half at 6.65 Å and none at 7.38 Å", "energy_meV_per_magnetic_atom": -0.2}, {"order": "parallel spins", "energy_meV_per_magnetic_atom": 0}]}, "structure": {"cell": {"a": 6.423, "b": 7.379, "c": 11.057, "beta": 124.17}, "sites": [["Pb", "4e", 0.275, 0.1007, 0.7476], ["Ni", "2a", 0, 0, 0], ["Cl", "4e", 0.1462, 0.0241, 0.2512], ["Cl", "4e", 0.2131, 0.7085, 0.0516], ["Cl", "4e", 0.3627, 0.1665, 0.0481]], "relaxed_in": "r²SCAN+U+rVV10 (U = 2.4 eV on Ni)", "starting_structure": "a calculated one from the Alexandria database"}, "ground_state": {"method": "r²SCAN+U+rVV10", "program": "dft", "energy_above_hull_meV_per_atom": 9}, "notes_on_the_results": {"notes": ["By their coarse meshes of k-points, the list's energies can be several meV off.", "The lowest orders that were compared lie within 1 meV per magnetic atom of each other, so in this method the crystal would order only below about 10 K, if at all, unless other pairs of spins couple more strongly.", "The magnetic order is undecided, since the lowest states are too close to rank with confidence. One of them has a net moment of 2.0 μB per formula unit, and the values are for another. Spins are parallel out to 6.42 Å, and opposed in all of the Ni–Ni pairs at 6.65 Å and in all at 6.75 Å. The spins form alternating (001) layers, 4.6 Å apart. With its spins parallel, the net moment is 2.00 μB per formula unit, which counts the spin outside the spheres too.", "This is the lowest state found from nine collinear starts. The list's distances and energies, per Ni, are from rougher runs with fewer k-points, on the structure relaxed from parallel spins. With the full k-points, and relaxed only where that promised a gain, this state lies 0.5 meV per Ni below parallel spins. Relaxing this order promised next to no gain, so its structure is the one to which the parallel start relaxed. The gap depends on the order: in r²SCAN+U+rVV10 and on the same k-points, another state, with a net moment of 2.0 μB per formula unit, has a gap that is 0.08 eV narrower. The list leaves out further states, from −0.2 up."]}}